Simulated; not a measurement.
{"formula": "NaTl2InBr6", "space_group": "R-3", "property": "effective masses", "method": {"name": "r²SCAN+rVV10 without spin–orbit coupling or phonons, as the bare bands' conductivity masses, averaged over each edge's carriers at 300 K", "program": "The DFT code and BoltzTraP2 26.3.1", "known_error": "In our tests against HSE06 with spin–orbit coupling, r²SCAN's mean masses were 8% off for the electrons of 12 semiconductors and 13% off for the holes of nine, which were mostly too light."}, "notes": ["A carrier's mass is the harmonic mean over directions.", "The distance to the next band is the least at one k-point, among the states within 0.1 eV of the edge.", "Spin–orbit coupling on its heavy atoms can change the masses markedly.", "Coordinates of k are in the reciprocal axes of the conventional cell.", "The remaining notes are on the crystal's structure and ground state.", "Without spin–orbit coupling, the gap in r²SCAN+rVV10 of a halide of Tl or Pb is typically about 10% too narrow."], "values": {"electron_mass_mₑ": 0.87, "electron_masses_by_direction_mₑ": {"in the ab plane": 1.2, "along c": 0.56}, "electron_density_of_states_mass_mₑ": 0.93, "effective_density_of_conduction_states_at_300_K_per_cm3": 2.2e+19, "conduction_bottom_at": "Γ", "distance_to_the_next_conduction_band_eV": 2.54, "hole_mass_mₑ": 2.7, "hole_masses_by_direction_mₑ": {"in the ab plane": 2.6, "along c": 2.8}, "hole_density_of_states_mass_mₑ": 6.9, "effective_density_of_valence_states_at_300_K_per_cm3": 4.6e+20, "valence_top_at": "near k = (0.12, −0.1, 1.19)", "distance_to_the_next_valence_band_eV": 0.03}, "structure": {"cell": {"a": 7.831, "c": 17.81}, "sites": [["Na", "3a", 0, 0, 0], ["Tl", "6c", 0, 0, 0.2585], ["In", "3b", 0, 0, 0.5], ["Br", "18f", 0.0229, 0.4322, 0.2524]], "relaxed_in": "r²SCAN+rVV10", "starting_structure": "a calculated one from the Alexandria database"}, "ground_state": {"method": "r²SCAN+rVV10", "program": "dft", "energy_above_hull_meV_per_atom": 23, "magnetic_order": "none"}, "notes_on_the_results": {"notes": ["The remaining notes are on the crystal's structure and ground state.", "The crystal's relaxation began in space group R3 with 10 atoms in the primitive cell, and ended within 0.03 Å of the higher symmetry of space group R-3."]}, "run_times": {"this_property": ["r²SCAN+rVV10 single point with band energies, 2 runs (10 atoms, 3×3×3 k-mesh): 11 s (bands at 1 k-point) and 24 s (bands at 30 k-points) on 4 vCPUs (Intel Xeon).", "r²SCAN+rVV10 single point with band energies, 4 runs (10 atoms, 3×3×3 k-mesh): from 17 s (bands at 232 k-points) to 50 s (bands at 320 k-points) on 16 vCPUs (Intel Xeon), summing to 1.8 min.", "BoltzTraP2, band interpolation and Boltzmann transport (10 atoms, 5 bands, 490 irreducible k-points): 5 s on 4 vCPUs (AMD EPYC).", "Together these used 32 vCPU-minutes."]}}